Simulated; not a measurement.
{"formula": "SrEuCu2S2F2", "space_group": "P4mm", "property": "magnetocrystalline anisotropy and orbital moments", "method": {"name": "r²SCAN with spin–orbit coupling, by second variation with a local stand-in for r²SCAN's exchange–correlation kernel in the spins' response, and then self-consistently", "program": "dft", "known_error": "On insulators of Gd and Eu in our tests, the results that passed our checks missed the measured anisotropy by up to 0.4 meV for each such atom."}, "notes": ["These values belong to the calculated collinear order, which may well not be the real one, and another order would have others.", "The finest k-mesh has 1,024 points, with 82 empty bands and a smearing of 0.05 eV.", "The remaining notes are on the crystal's structure and ground state.", "r²SCAN can make the volume of a compound of divalent Eu 5% too small.", "r²SCAN puts europium's filled 4f states too high, so the real gap may be much wider than r²SCAN's.", "r²SCAN can choose the wrong magnetic order, or give one to a crystal that really has none."], "caution": "Some of these results are doubtful; see the notes after them.", "values": {}, "structure": {"cell": {"a": 3.916, "c": 8.632}, "sites": [["Sr", "1a", 0, 0, 0], ["Eu", "1b", 0.5, 0.5, 0.3441], ["Cu", "2c", 0.5, 0, 0.6655], ["S", "1a", 0, 0, 0.5039], ["S", "1b", 0.5, 0.5, 0.8285], ["F", "2c", 0.5, 0, 0.1704]], "relaxed_in": "r²SCAN", "starting_structure": "a calculated one from the Open Quantum Materials Database"}, "ground_state": {"method": "r²SCAN", "program": "dft", "energy_above_hull_meV_per_atom": 38, "magnetic_order": "ferromagnetic", "kind_of_order_is_decided_in_this_method": false}, "notes_on_the_results": {"notes": ["None of the figures below is given as a value, since it is an oxide, a chalcogenide or a halide of Eu with under 0.5 eV of gap in r²SCAN, which is often false, as semilocal functionals put Eu's filled f levels too high, and then spoils the anisotropy.", "Spin–orbit coupling is added to the collinear state by second variation, and then self-consistently. In r²SCAN the spin moments within atomic spheres are Eu 6.72 μB. The net spin moment gives μ₀M = 0.62 T. Without spin–orbit coupling, and on a rough k-mesh, the gap is about 0.4 eV. With the coupling, the narrowest in the self-consistent runs is 0.19 eV.", "The spins come out lying in the plane at right angles to c. Along c they cost 0.120 meV per magnetic atom more, so K = −0.146 MJ/m³, to within about 0.005 from the k-points and their smearing. Within the plane, a is easier than [110] by 0.024 meV per magnetic atom.", "Orbital moments within atomic spheres, in second variation, with the spins along c and then along a, and positive where parallel to the atom's spin: Eu −0.038 and −0.035 μB.", "The remaining notes are on the crystal's structure and ground state.", "The magnetic order is undecided, since the lowest states are too close to rank with confidence.", "The gap depends on the order: in r²SCAN and on the same k-points, another state, with opposed spins and no net moment, has a gap that is 0.08 eV wider."]}, "run_times": {"this_property": ["r²SCAN single point with force-theorem magnetic anisotropy, 2 runs (8 atoms, 128 k-points, spin-polarised): 87 s and 3.6 min (1,024-point k-mesh for the non-self-consistent bands) on 4 vCPUs (Intel Xeon).", "pymatgen, Ewald sums of magnetic dipoles: 1 s on 4 vCPUs (Intel Xeon).", "r²SCAN+SOC single point, 2 runs (8 atoms, 1,024 k-points): 3.6 to 10 min each on 16 vCPUs (AMD EPYC).", "Together these used 4.0 vCPU-hours."]}}